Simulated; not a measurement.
{"formula": "BaGe4O9", "space_group": "P321", "property": "point defect", "of": {"defect": "Fe on Ge's site", "site": ["Ge", "1a", 0, 0, 0]}, "method": {"name": "HSE06 supercell at one k-point, with the atoms held where r²SCAN left them after a search in PBEsol, and corrected for its size", "program": "VASP 6.6.1, with our DFT code for the band gap and the permittivities, and pydefect 0.10.1 for the correction", "known_error": "Twelve levels of V to Ni in five semiconductors, none an oxide or halide, lay 0.2 eV too near the valence band on average and up to 0.75."}, "notes": ["VASP then ran HSE06 on five of the defect's structures and on the perfect cell, with the atoms held. Those are the states that were stable in r²SCAN or might become so, with any other spin that lay lowest in PBEsol but that neither of the two could hold, and the hybrid hasn't tested any other charge. The valence-band top is the perfect cell's highest level, moved by r²SCAN's step from its k-point to the true top, and the gap of 5.2 eV is HSE06's by our DFT code.", "Only the nearest neighbours are listed, so longer bonds may be left out.", "The remaining notes are on the crystal's structure and ground state.", "The gap in r²SCAN is typically 20 to 30% too narrow, by our tests."], "caution": "Some of these results are doubtful; see the notes after them.", "values": {"host_band_gap_eV": 5.2, "stable_charges": [1, 0, -1, -2], "further_charges_may_be_stable": true, "transition_levels": [{"charges": "+1/0", "above_valence_band_eV": 1.29, "below_conduction_band_eV": 3.91}, {"charges": "0/-1", "above_valence_band_eV": 1.63, "below_conduction_band_eV": 3.57}, {"charges": "-1/-2", "above_valence_band_eV": 5.08, "below_conduction_band_eV": 0.12}]}, "structure": {"cell": {"a": 11.649, "c": 4.755}, "sites": [["Ba", "3e", 0.332, 0, 0], ["Ge", "1a", 0, 0, 0], ["Ge", "2d", "1/3", "2/3", 0.1011], ["Ge", "3f", 0.821, 0, 0.5], ["Ge", "6g", 0.1498, 0.6625, 0.5916], ["O", "3f", 0.5179, 0, 0.5], ["O", "6g", 0.0636, 0.1519, 0.2352], ["O", "6g", 0.1115, 0.7868, 0.6916], ["O", "6g", 0.182, 0.5885, 0.8753], ["O", "6g", 0.2501, 0.5137, 0.3256]], "relaxed_in": "r²SCAN", "starting_structure": "a calculated one from the Materials Project"}, "ground_state": {"method": "r²SCAN", "program": "our DFT code", "energy_above_hull_meV_per_atom": 0, "magnetic_order": "none"}, "notes_on_the_results": {"notes": ["Charges from +2 to −4 were calculated, in a supercell of 84 atoms whose images lie 9.5 Å apart. There, at one mean-value k-point, away from Γ, VASP relaxed 36 defect structures with PBEsol, and then, with r²SCAN, the best at each charge that the defect held. A relaxation stops, often at its first step in the second functional, once it is predicted to gain under 4 meV more in the first or 8 meV in the second, and that gain is counted. One that runs out of steps may have up to 50 meV left. The size correction (after Kumagai and Oba) uses a static permittivity of 9.8 to 12.0 by axis. Of three sites it is on the one that is lowest at a charge of −2, by 0.14 and 0.92 eV in PBEsol. Its other charges were started only there, and on another site its levels may differ. Of the six sites that Ge has, only three were calculated.", "As the Fermi level rises through the gap, the defect's charge goes from +1 to 0, then −1, then −2. (+1/0) lies 1.29 eV above the valence-band top and 3.91 eV below the conduction-band bottom. (0/−1) lies 1.63 eV above the valence-band top and 3.57 eV below the conduction-band bottom. (−1/−2) lies 5.08 eV above the valence-band top and 0.12 eV below the conduction-band bottom.", "Counting from the valence-band top, the study from r²SCAN's energies, in the same gap, has (+1/0) at 1.91 eV; (0/−1) at 2.46 eV.", "At a charge of −2, with four unpaired electrons and 94% of the atoms' spin on one Fe, it has 6 O at 2.06 to 2.12 Å, where Ge had 6 O at 1.90 Å. At a charge of −1, with five unpaired electrons and 88% of the atoms' spin on one Fe, it has 6 O at 2.01 Å, where Ge had 6 O at 1.90 Å. At a charge of 0, with two unpaired electrons and 93% of the atoms' spin on one Fe, it has 6 O at 1.86 to 1.92 Å, where Ge had 6 O at 1.90 Å. At a charge of +1, with three unpaired electrons and 95% of the atoms' spin on one Fe, it has 6 O at 1.86 Å, where Ge had 6 O at 1.90 Å.", "At a charge of +2 the run of a structure that isn't among the stable ones in r²SCAN didn't finish soundly, and is left out.", "Where Fe has a partly filled d or f shell, its levels are less sure, since its structures and spins come from semilocal functionals, and a hybrid too can misplace such a shell. At a charge of +2 a state with two unpaired electrons lay lowest in PBEsol, but had some of its charge in a band. So the one that was kept, with no unpaired electrons, may be an excited state, and that charge more stable than it seems. That near the conduction-band bottom, and at so high a charge, (−1/−2) may not lie in the gap at all, given the error of the correction for the cell's size.", "In r²SCAN another spin lay about as low at a charge of 0. The hybrid may not have been run with that spin, so such a charge may be more stable than it seems here.", "HSE06 often makes so wide a gap too narrow, by a few tenths of an eV or, in the widest, by over 2 eV, so levels may lie further from one edge or both than is given, and one just inside the true gap may be missed.", "The remaining notes are on the crystal's structure and ground state.", "The crystal's relaxation began in space group P3 with 42 atoms in the primitive cell, and ended within 0.03 Å of the higher symmetry of space group P321."]}, "run_times": {"this_property": ["Our DFT code, r²SCAN single point (42 atoms, 20 k-points): 30 s on 4 vCPUs (AMD EPYC).", "Our DFT code, r²SCAN single point (42 atoms, 81 k-points): 27 s on 16 vCPUs (AMD EPYC).", "Our DFT code, HSE06 single point with band energies (42 atoms, 16 k-points, bands at 2 k-points): 5.9 min on 16 vCPUs (AMD EPYC).", "Our DFT code, r²SCAN single point with band energies (42 atoms, 45 k-points, bands at 4 k-points): 21 s on 16 vCPUs (AMD EPYC).", "Our DFT code, r²SCAN DFPT Γ-point phonons, permittivity and Born charges with their ground state (42 atoms, 20 k-points, further k-points of its own for the field's response): 5.1 min on 16 vCPUs (AMD EPYC).", "pydefect, finite-size charge corrections, 41 runs: 2 to 3 s each on 4 vCPUs (AMD EPYC), summing to 91 s.", "Its runs, timed or not, include those on the perfect crystal, and the semilocal search for the defect's structures."]}}